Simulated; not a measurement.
{"formula": "Ac2PaN4", "space_group": "Pbam", "property": "magnetic ground state among collinear orders", "method": {"name": "r²SCAN", "program": "dft", "known_error": "On metals with no moment on V to Ni or in an f shell in our tests, it told rightly whether a magnet has a net moment or is an antiferromagnet in 4 of 7, gave moments to 7 of 18 that have no magnetic order, and made weak magnets' moments several times too large."}, "notes": ["The moments are spins alone, and a site's is that within a sphere whose radius is about 0.4 of its atom's shortest bond.", "A label such as N1 counts that element's sites, in the structure's order.", "The values with spin–orbit coupling rest on a further run, with no atom moved and the spins started along c. All the others leave it out.", "Few compounds of Pa have been made, so a missing competing phase is likelier than usual."], "caution": "Some of these results are doubtful; see the notes after them.", "structure": {"cell": {"a": 6.321, "b": 10.703, "c": 3.715}, "sites": [["Ac", "4g", 0.0578, 0.3244, 0], ["Pa", "2b", 0, 0, 0.5], ["N", "4g", 0.2212, 0.0423, 0], ["N", "4h", 0.1396, 0.8142, 0.5]], "relaxed_in": "r²SCAN", "starting_structure": "a calculated one from the Alexandria database"}, "values": {"magnetic_order": "ferromagnetic", "kind_of_order_is_decided_in_this_method": false, "net_moment_μB_per_formula_unit": 0.79, "magnetisation_T": 0.073, "site_moments_μB": {"Pa": 0.09, "N1": 0.08, "N2": 0.22}, "spin_polarisation_at_fermi_level_percent": -56, "with_spin_orbit": {"sizes_of_spin_moments_μB": {"N": 0.1}, "net_spin_moment_μB_per_formula_unit": 0.51}, "without_it_on_the_same_k_points": {"sizes_of_spin_moments_μB": {"N": {"from": 0.09, "to": 0.22}}, "net_spin_moment_μB_per_formula_unit": 0.8}, "list_of_orders": [{"order": "parallel spins", "energy_meV_per_magnetic_atom": 0}, {"order": "spins opposed in all of the N2–N2 pairs at 3.45 Å and all at 3.71 Å", "energy_meV_per_magnetic_atom": 1.4}, {"order": "spins opposed in none of the N2–N2 pairs at 3.45 Å and all at 3.71 Å", "energy_meV_per_magnetic_atom": 1.4}, {"order": "spins opposed in half of the N2–N2 pairs at 3.45 Å and all at 3.71 Å", "energy_meV_per_magnetic_atom": 2.4}]}, "ground_state": {"method": "r²SCAN", "program": "dft", "energy_above_hull_meV_per_atom": 54}, "notes_on_the_results": {"notes": ["By their coarse meshes of k-points, the list's energies can be several meV off.", "The polarisation is averaged over about 0.1 eV, and is negative since it favours the minority spin.", "The magnetic order is undecided, since the lowest states are too close to rank with confidence. One of them has opposed spins and no net moment, and the values are for another. DFT often gives a metal weak moments that the real one lacks, so this one's may not be real.", "This is the lowest state found from 14 collinear starts. The list's distances and energies, per magnetic atom, are from rougher runs with fewer k-points, on the structure relaxed from parallel spins. With the full k-points, and relaxed only where that promised a gain, the best other state lies 2.0 meV per magnetic atom higher. The list leaves out further states, from +4.1 up. The atoms that count as magnetic here are half of the N.", "It isn't a half-metal: the majority spin has a gap of 1.77 eV, but the Fermi level lies 0.16 eV below it. DFT can miss strong correlation in the 5f bands of protactinium, so the real states at the Fermi level may be quite different.", "Spin–orbit coupling takes the ground state's density of states at the Fermi level from 0.55 to 0.69 per eV per atom."]}}